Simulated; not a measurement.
{"formula": "NbV3Cr4", "space_group": "P4/mmm", "property": "optical response and colour of a metal", "method": {"name": "r²SCAN", "program": "dft", "known_error": "In our tests on 21 metals, its reflectance near 633 nm missed the measured one by 4 percentage points in the median, but by 19 to 28 in copper, TiN and AuAl₂, and in an earlier test by 38 in VN."}, "notes": ["The spectrum is that of independent particles, without local fields or spin–orbit coupling. The free electrons' damping isn't calculated, but taken as 0.1 eV. The transitions between bands are smeared by 0.1 eV, and their lifetimes, which would smooth peaks and dips, are left out.", "A reflectance is a flat surface's at normal incidence, and the colour is that of its mirror reflection in daylight. They and ε are means over polarisations. The film is free-standing and has that mean ε, and the sunlight is AM1.5G. The sphere is far smaller than the wavelength, and a value for a range is a mean over photon energy.", "These are the figures of the magnetic order that is given, and can change much with that order. The plasma energy and colour can be far off if the moments are false.", "The lowest plasmon is taken as the first energy at which ε₁ rises through zero with an ε₂ under 2, or under 5 if that zero is sharp. The strongest peak of energy loss can lie far higher. Over 8 eV ε₁ often grazes zero, so the plasmon can be many eV wide, and another zero could have counted. Its energy hasn't been tested against measurement.", "The remaining notes are on the crystal's structure and ground state.", "r²SCAN puts the magnetic metals Cr, Fe and Co too low in energy beside many of their compounds, so one that has been made can seem unstable, most of all where that element is among its competing phases.", "r²SCAN can give a metal moments that are too large, or that the real one lacks, and can choose the wrong order."], "values": {"unscreened_plasma_energy_of_free_electrons_eV": 5.66, "least_unscreened_plasma_energy_over_polarisations_eV": 5.57, "polarisation_of_plasmon_and_onset": "none, as they are those of the mean ε", "lowest_plasmon_eV": 10.46, "interband_onset_eV": null, "reflectance_percent": {"450 nm": 59, "550 nm": 55, "633 nm": 51, "650 nm": 51}, "permittivity_at_633_nm": {"ε1": 18, "ε2": 23}, "interband_ε2": {"0.5 eV": 54, "0.75 eV": 17, "1 eV": 13, "1.25 eV": 11, "1.5 eV": 12, "2 eV": 24, "3 eV": 31, "5 eV": 11}, "colour_CIELAB": {"L*": 79, "a*": -1, "b*": -4, "C*": 4}, "sunlight_absorbed_by_an_opaque_piece_percent": 42, "daylight_through_a_10_nm_film_percent": 14, "width_of_hyperbolic_range_eV": 0.0, "absorption_of_a_small_sphere_in_water_um2_per_um3": {"400 to 700 nm": 7.0, "700 to 1350 nm": 6.4}, "mean_interband_ε2_from_800_to_2500_nm": 17}, "structure": {"cell": {"a": 4.232, "c": 6.023}, "sites": [["Nb", "1a", 0, 0, 0], ["V", "1b", 0, 0, 0.5], ["V", "1c", 0.5, 0.5, 0], ["V", "1d", 0.5, 0.5, 0.5], ["Cr", "4i", 0, 0.5, 0.2585]], "relaxed_in": "r²SCAN", "starting_structure": "a calculated one from the Alexandria database"}, "ground_state": {"method": "r²SCAN", "program": "dft", "energy_above_hull_meV_per_atom": 101, "magnetic_order": "ferrimagnetic"}, "notes_on_the_results": {"notes": ["The free electrons' plasma energy is 5.66 eV (5.7 across c and 5.6 along c). The mean ε₁ first rises through zero at 1.28 eV, but with an ε₂ of 12 that is too damped to count as a plasmon. The lowest zero that is sharp, or has little loss, is the plasmon at 10.46 eV.", "Up to 8 eV, the mean ε₂ of the transitions between bands has local peaks of 33 at 2.7 eV and 3.8 at 7.5 eV. It is already over 1 at 0.3 eV, the lowest energy that is looked at, so no onset is given. A clear window, in which it stays under 1 just above the plasmon, is looked for only where the plasmon lies under 5 eV.", "Between 0.5 and 5 eV, a small sphere of it in water absorbs with its most prominent peak at 1.25 eV, where its cross-section for each volume is 10 μm² per μm³ and ε is −2.3 + 13i for the polarisation that absorbs most. By 5 eV that cross-section has risen further, to 31. The sphere's plasmon needs ε₁ near −3.5 and a small ε₂.", "From 2.94 eV to 3.12 eV, ε₁ is negative for one polarisation and positive for another. But to count as hyperbolic it has to be larger in size than ε₂ in both, and no such range is 0.05 eV wide. Within that stretch it comes nearest at 3.05 eV, where ε is 2.4 + 31i across c and −2.4 + 31i along c."]}, "run_times": {"this_property": ["r²SCAN single point with independent-particle optics (8 atoms, 810 k-points, 405-point k-mesh for the optics, 131 bands, k·p interpolation between the k-points, spin-polarised): 2.3 min on 4 vCPUs (Intel Xeon)."]}}